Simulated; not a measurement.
{"formula": "RbEu2I5", "space_group": "P2_1/c", "property": "band gap", "method": {"name": "HSE06, without phonons or spin–orbit coupling, but for the values that name the coupling", "program": "our DFT code", "known_error": "In our tests on three rock-salt chalcogenides of divalent europium, HSE06's gap was 1 to 1.5 eV narrower than the measured one, and we have no test on its other compounds."}, "notes": ["The least direct gap is taken within one spin.", "With divalent europium this gap depends on the code: VASP's is usually about 0.3 eV narrower than our DFT code's.", "That is with the moments along c, and is only an estimate, since a magnet's band edges may be other states in the two methods.", "Coordinates of k are in the reciprocal axes of the conventional cell.", "The remaining notes are on the crystal's structure and ground state.", "r²SCAN can make the volume of a compound of divalent Eu 5% too small.", "r²SCAN puts europium's filled 4f states too high, so the real gap may be much wider than r²SCAN's.", "r²SCAN+rVV10 can choose the wrong magnetic order, or give one to a crystal that really has none."], "caution": "The crystal's structure or ground state is in some doubt; see the notes after the results.", "structure": {"cell": {"a": 9.98, "b": 8.929, "c": 14.092, "beta": 90.26}, "sites": [["Rb", "4e", 0.0067, 0.0557, 0.332], ["Eu", "4e", 0.2516, 0.5763, 0.4933], ["Eu", "4e", 0.4977, 0.5295, 0.1801], ["I", "4e", 0.0405, 0.1781, 0.0803], ["I", "4e", 0.2699, 0.6868, 0.7184], ["I", "4e", 0.2804, 0.1617, 0.8155], ["I", "4e", 0.2845, 0.5417, 0.9979], ["I", "4e", 0.4573, 0.1639, 0.0969]], "relaxed_in": "r²SCAN+rVV10", "starting_structure": "a calculated one from the Materials Project"}, "values": {"band_gap_eV": 3.52, "gap_type": "indirect, but nearly direct", "valence_top_at": "zone-boundary point k = (0, 0.5, 0.5)", "conduction_bottom_at": "Γ", "least_direct_gap_eV": 3.53, "least_direct_gap_at": "Γ", "band_gap_with_spin_orbit_eV": 3.21}, "ground_state": {"method": "r²SCAN+rVV10", "program": "our DFT code", "energy_above_hull_meV_per_atom": 0, "band_gap_eV": 1.43, "band_gap_with_spin_orbit_eV": 1.12, "magnetic_order": "ferromagnetic", "kind_of_order_is_decided_in_this_method": false}, "notes_on_the_results": {"notes": ["Both edges belong to the majority spin.", "The gap with spin–orbit coupling is HSE06's, less the 0.31 eV that the coupling takes from the gap in r²SCAN+rVV10 on this structure.", "The remaining notes are on the crystal's structure and ground state.", "The magnetic order is undecided, since the lowest states are too close to rank with confidence.", "The gap depends on the order: in r²SCAN+rVV10 and on the same k-points, another state, with opposed spins and no net moment, has a gap that is 0.05 eV wider.", "The ground state's band edges weren't searched for again with spin–orbit coupling, so its gap with that may be too wide."]}, "run_times": {"this_property": ["Our DFT code, HSE06 single point with band energies (32 atoms, 4 k-points, bands at 1 k-point, spin-polarised): 74 s on 32 vCPUs (AMD EPYC)."]}}